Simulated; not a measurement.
{"formula": "ScMo2AlC2", "space_group": "P6_3/mmc", "property": "phonon-limited electrical resistivity", "method": {"name": "Harmonic phonons and their coupling to the electrons by linear response in r²SCAN, without spin–orbit coupling, and then the Boltzmann equation, whose result our own script scales to the converged plasma energy", "program": "dft", "known_error": "In our tests it gave 0.35 to 1.6 times the measured resistivities of 37 compounds, and typically 0.85 times."}, "notes": ["The mesh of phonons stands for a supercell 12 Å wide. The electrons' smearing of 0.4 eV, with which the phonons were calculated, can hide a weak charge-density wave. For the sums over the Fermi surface, the phonons and their coupling were interpolated onto a much denser mesh.", "The resistivity that is given without an axis is the inverse of the conductivity's mean over directions, the mean free path is a mean too, and the plasma energy a root mean square.", "Spin fluctuations are left out, and if they are strong here they would add to the resistivity.", "In our tests on 20 superconductors, λ in r²SCAN was typically 1.5 times the value inferred from experiment."], "caution": "Some of these results are doubtful; see the notes after them.", "structure": {"cell": {"a": 3.04, "c": 19.079}, "sites": [["Sc", "2a", 0, 0, 0], ["Mo", "4f", "1/3", "2/3", 0.1377], ["Al", "2b", 0, 0, 0.25], ["C", "4f", "1/3", "2/3", 0.5759]], "relaxed_in": "r²SCAN", "starting_structure": "a calculated one from the Open Quantum Materials Database"}, "values": {"resistivity_300K_microohm_cm": 83, "resistivity_by_axis_300K_microohm_cm": {"a": 77, "c": 97}, "resistivity_rise_300K_percent_per_K": 0.43, "resistivity_77K_microohm_cm": 9.3, "resistivity_of_8nm_wire_along_best_of_three_axes_300K_microohm_cm": 98, "current_weighted_mean_free_path_300K_nm": 2.9, "drude_lifetime_300K_fs": 7.8, "electronic_thermal_conductivity_by_wiedemann_franz_300K_W_per_m_K": 8.9, "plasma_energy_eV": 2.8, "plasma_energy_by_axis_eV": {"a": 2.9, "c": 2.5}, "root_mean_square_fermi_speed_1e6_m_per_s": 0.27, "states_of_both_spins_at_fermi_level_per_eV_per_atom": 0.52, "electron_phonon_coupling_lambda": 0.61, "transport_electron_phonon_coupling": 0.65, "phonon_energy_below_which_half_of_the_transport_coupling_lies_meV": 22, "phonon_energy_below_which_half_of_the_resistivity_at_77K_lies_meV": 18}, "ground_state": {"method": "r²SCAN", "program": "dft", "energy_above_hull_meV_per_atom": 3, "magnetic_order": "none"}, "notes_on_the_results": {"notes": ["In μΩ cm, the resistivity is 1207 times the transport coupling, λ_tr, over the square of the plasma energy in eV, times 0.83 for how fully 300 K excites the phonons, and times 0.96 for the rest: the current favours the states that scatter least, and the bands change within kT of the Fermi level. The rise with temperature and the value at 77 K are by Ziman's formula, which at 77 K lay 10 to 80% above the full Boltzmann equation in our tests.", "The mean free path is so short that a real crystal's resistivity would begin to saturate, below the value given. The wire is a square one along a, the best of three directions at right angles, whose walls scatter every electron diffusely. Wires in other directions may differ: in our two tests on cubic metals, they gave up to 7% more in NiAl, and about twice as much in ReO₃.", "The mean free path isn't scaled to the converged plasma energy, and its convergence with the mesh for the Fermi surface wasn't checked. With an eighth of the points on the mesh for the Fermi surface, the resistivity comes out 2% lower, and changes by up to 3% along single directions, and the wire's differs by 2%. The full mesh's density of states is within 3% of the converged one. The phonons' own mesh wasn't refined. At q = (0, 0, 0.5) and q = (0.5, 0, 0.5) in the reciprocal axes of the cell that is given, where a distortion would double the primitive cell, the phonons are merely interpolated, so an instability there could be missed."]}, "run_times": {"this_property": ["r²SCAN single point, 2 runs (12 atoms): 8 s (128 k-points) and 11 s (768 k-points) on 4 vCPUs (Intel Xeon).", "r²SCAN relaxation (12 atoms, 288 k-points, 2 steps): 7 s on 16 vCPUs (Intel Xeon).", "r²SCAN DFPT electron–phonon coupling with its ground state, Boltzmann resistivity and Eliashberg equations (12 atoms, 432 k-points, 16-point q-mesh, 8,192-point fine k- and q-mesh): 28 min on 60 vCPUs (Intel Xeon).", "Together these used 28 vCPU-hours."]}}